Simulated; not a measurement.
{"guest": "As", "face": "RuAl(100)", "about": "As in place of Ru, from the face inwards. That bears on whether it gathers at the face of a growing film of RuAl, or is buried in it. The face was cut from the crystal with a = 2.99 Å, with Al outermost.", "method": "Plane-wave PAW DFT in VASP 6.6.1, with its usual datasets at 450 eV. rev-vdW-DF2 made the structures, from the proposals of the learned potential PET-MAD. RPBE, BEEF-vdW and r²SCAN+rVV10 are single points on those, with all lengths scaled to each one's own lattice. The face is an ideal one, in a small cell with no other defect, and energies are electronic unless they say otherwise. The slab is Al40Ru32, 11.8 Å thick with its lowest 24 atoms held, in a cell of 0.72 nm² by 25.5 Å. Its k-mesh is 3×3 for structures and 4×4 shifted for energies, which are extrapolated from a Gaussian smearing of 0.2 eV, and have a dipole correction. The slab's runs have no spin, and each state was tested for a magnet from one start in rev-vdW-DF2. Against rev-vdW-DF2's, lengths are +1.0% in RPBE, +0.6% in BEEF-vdW, -0.4% in r²SCAN+rVV10. The guest is counted from AsH3 less 3/2 H2, in the gas, and the atom that it replaces from solid Ru, which needn't be in equilibrium with this compound.", "search": "One Ru atom was replaced in each of 2 of its planes. At each site, PET-MAD relaxed 32 starts up to 1.5 Å off the site, and DFT the lowest one or two that stayed within 2.4 Å of it and left the other atoms on theirs. Any structure in which whole planes of the film had slid was set aside, even if lower, since these values are for the unfaulted film. The guest may be lower between the atoms, on top of the face, or where a neighbour has filled the site, none of which is sought here, and nor is any barrier.", "known_errors": ["Our check against measurements, mostly quoted ones, had only lone atoms in pure metals, with no halogen and only two on a lattice site. It added the interstitials' zero-point energies. For the deepest H's energy against the enthalpy of solution in the bulk, in 14 cases (H), rev-vdW-DF2 was off by a mean 0.11 eV (24% of their mean size), and by 21% in the changes between them, which met our mark. The first figure is 42% in RPBE, 52% in BEEF-vdW and 23% in r²SCAN+rVV10. For the face's state against the deepest, beside the enthalpy of segregation, in 15 cases (C, S, Si and H), rev-vdW-DF2 was off by a mean 0.29 eV (23% of their mean size), and by 56% in the changes between them, which missed our mark. The first figure is 25% in RPBE, 25% in BEEF-vdW and 30% in r²SCAN+rVV10. Those on a lattice site were off by 0.70 eV (50%) and 0.75 eV (79%), against measurements that we had marked beforehand as weak.", "In random samples, the differences between a case's states and tops moved by a mean 0.01 eV (1% of their mean size) and at most 0.10 eV, in 174 cases, with two more k-points each way in rev-vdW-DF2. Lone atoms' formation energies then moved by a mean 0.01 eV (1% of their mean size) and at most 0.14 eV, in 171 cases. The Bader charges' grid wasn't tested.", "Our DFT code, a second code with its own datasets, differed on the energies between states and tops by a mean 0.02 eV (1% of their mean size) and at most 0.14 eV, in 122 cases, and in r²SCAN+rVV10 by a mean 0.02 eV (1% of their mean size) and at most 0.15 eV, in 122 cases. It didn't repeat the formation energies.", "On lattice sites, a larger slab moved those differences in rev-vdW-DF2 by a mean 0.11 eV (13% of their mean size) and at most 0.53 eV, in 18 cases, and the formation energies by a mean 0.09 eV (5% of their mean size) and at most 0.59 eV, in 20 cases.", "Between the atoms, a larger slab moved those differences in rev-vdW-DF2 by a mean 0.08 eV (4% of their mean size) and at most 0.37 eV, in 9 cases, and the formation energies by a mean 0.05 eV (4% of their mean size) and at most 0.20 eV, in 9 cases.", "With three times the starts, on the same potential, 1 of 119 states and 1 of 15 tops were new or over 0.05 eV lower."], "sites": [{"site_under_the_outermost_atoms_Å": 1.3, "the_guest_lies": "in the site", "formation_energy_eV": {"rev-vdW-DF2": 1.07, "RPBE": 1.66, "BEEF-vdW": 1.38, "r²SCAN+rVV10": 1.53, "range": "0.59 eV, 42% of their mean size", "signs": "agree"}, "energy_over_that_at_4.3_Å_eV": {"rev-vdW-DF2": 0.73, "RPBE": 0.79, "BEEF-vdW": 0.8, "r²SCAN+rVV10": 1.0, "range": "0.27 eV, 33% of their mean size", "signs": "agree"}, "in_rev-vdW-DF2": {"move_off_the_site_Å": 0.32, "height_over_the_clean_face's_outermost_atoms_Å": -1.58, "nearest_neighbours_Å": {"Ru": [2.59, 2.93, 2.93, 2.93, 2.93], "Al": [2.64, 2.64, 2.64, 2.64, 2.77, 2.77, 2.77, 2.77]}, "bader_charge_e": -1.0, "largest_move_of_a_film_atom_Å": 0.19, "it_and_its_neighbours_Å": "As 0.00 0.00 -1.58; Ru 0.00 0.00 -4.16; Al 2.29 0.00 -2.89; Al 0.00 -2.29 -2.89; Al 0.00 2.29 -2.89; Al -2.29 0.00 -2.89; Al 0.00 2.14 0.18; Al -2.14 0.00 0.18; Al 2.14 0.00 0.18; Al 0.00 -2.14 0.18; Ru 2.05 -2.05 -1.22; Ru -2.06 -2.05 -1.22; Ru 2.05 2.06 -1.22; Ru -2.06 2.06 -1.22"}}, {"site_under_the_outermost_atoms_Å": 4.3, "the_guest_lies": "in the site", "formation_energy_eV": {"rev-vdW-DF2": 0.34, "RPBE": 0.87, "BEEF-vdW": 0.58, "r²SCAN+rVV10": 0.53, "range": "0.53 eV, 91% of their mean size", "signs": "agree"}, "in_rev-vdW-DF2": {"move_off_the_site_Å": 0.18, "height_over_the_clean_face's_outermost_atoms_Å": -4.48, "nearest_neighbours_Å": {"Al": [2.66, 2.66, 2.66, 2.66, 2.83, 2.83, 2.83, 2.83], "Ru": [2.69, 2.91, 2.91, 2.91, 2.92]}, "bader_charge_e": -0.93, "largest_move_of_a_film_atom_Å": 0.17, "it_and_its_neighbours_Å": "As 0.00 0.00 -4.48; Al 0.00 2.27 -5.86; Al -2.27 0.00 -5.86; Al 2.27 0.00 -5.86; Al 0.00 -2.27 -5.86; Ru 0.00 0.00 -7.17; Al 0.00 -2.19 -2.69; Al 2.19 0.00 -2.69; Al -2.19 0.00 -2.69; Al 0.00 2.19 -2.69; Ru -2.05 2.05 -4.26; Ru 2.05 -2.05 -4.26; Ru 2.05 2.05 -4.26; Ru -2.06 -2.06 -4.26"}}], "doubts": ["Some of these results are doubtful; see the notes after them."], "notes_on_the_results": {"doubts": ["The state at 1.3 Å isn't the lowest that was found. A structure with the guest over 2.4 Å from the site lies 1.49 eV lower, in rev-vdW-DF2 on the structures' mesh, and such structures weren't sought for themselves."]}, "run_times": ["rev-vdW-DF2 single points on a crystal at several volumes in VASP, 2 runs (2 atoms): 370 to 379 s each on 16 vCPUs (AMD EPYC).", "RPBE single points on a crystal at several volumes in VASP, 2 runs (2 atoms): 29 to 45 s each on 16 vCPUs (AMD EPYC).", "BEEF-vdW single points on a crystal at several volumes in VASP, 2 runs (2 atoms): 378 to 384 s each on 16 vCPUs (AMD EPYC).", "r²SCAN+rVV10 single points on a crystal at several volumes in VASP, 2 runs (2 atoms): 96 to 132 s each on 16 vCPUs (AMD EPYC).", "a search with the learned potential PET-MAD, 3 runs (72 atoms): 42 to 73 s each on 16 vCPUs (AMD EPYC).", "rev-vdW-DF2 relaxation of a slab in VASP, with the learned potential PET-MAD choosing the steps, 5 runs (72 atoms): 925 to 1,344 s each on 16 vCPUs (AMD EPYC, Intel Xeon).", "rev-vdW-DF2 single point on a slab in VASP, with Bader's charges by critic2, 3 runs (72 atoms): 664 to 1,076 s each on 16 vCPUs (AMD EPYC, Intel Xeon).", "RPBE, BEEF-vdW and r²SCAN+rVV10 single points on a slab in VASP, 3 runs (72 atoms): 1,851 to 2,945 s each on 16 vCPUs (AMD EPYC, Intel Xeon).", "rev-vdW-DF2 test for spin in VASP, 3 runs (72 atoms): 1,623 to 2,073 s each on 16 vCPUs (AMD EPYC, Intel Xeon).", "rev-vdW-DF2 relaxation of a molecule, and its single points in four functionals, in VASP, 2 runs (2 to 4 atoms): 132 to 254 s each on 16 vCPUs (AMD EPYC)."]}